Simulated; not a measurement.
{"material": "amorphous Al₀.₇Ti₀.₃O₁N₀.₄₃ on GaN", "family": "amorphous insulators on GaN and silicon carbide", "design": {"channel": "GaN", "host": "Al", "guest": "Ti", "share": 0.3, "nitrogen": 0.3}, "what": "one periodic stack of amorphous Al₀.₇Ti₀.₃O₁N₀.₄₃ and GaN(0001), with two interfaces", "formula": "Al37Ga120Ti16H18N145O59", "method": "Quenched from the melt with the learned potential PET-MAD, and partly relaxed in r²SCAN with the channel's inner planes held. The barriers use this stack's line-up, HSE06 edges for the channel, and dielectric-dependent PBE0 edges for the vibrating glass. The channel is two mirrored halves, whose backs are capped with hydrogen and face each other across a gap.", "check_against_measurements": {"summary": "Barriers for holes were compared with 18 photoemission values from three groups, mostly of simple oxides on GaN. A change of insulator within one group's values was 0.63 eV off, against 1.03 eV for predicting no change, but among the metal oxides alone it was hardly better than predicting no change. Barriers for electrons failed the same check (1.6 eV off, no better than no change), and oxynitrides, the interface's own dipole and the other properties are unchecked.", "properties": {"barrier for holes": {"bar": "missed, with an error in a change of 0.63 eV, where 0.5 was allowed and predicting no change gives 1.03", "least_change_taken_as_resolved": "0.65 eV"}}, "failed": {"barrier for electrons": "an error in a change of 1.63 eV, against a bar of 0.50 and 1.60 for predicting no change"}}, "known_limit": "Against 12 measured cases on GaN and SiC, ten of this method's conduction edges were within about 0.8 eV, as often high as low. MgO's was about 3 eV too low, and that of an oxide of Al and Ti 1.5 eV too high. So a change in the barrier for electrons between insulators was no better than predicting none.", "caveats": ["By our own rule, a cell is partly crystallised if its cations' strongest Bragg peak is over half a perfect crystal's. Glassy ones have 0.15 to 0.4 of it, and some lie between.", "The hybrid's gaps of these glasses can miss those of real films by about 2 eV either way. Silica's is 9.9 eV against a measured 8.9 (Afanas'ev and Stesmans, 2000), and MgO's barriers on GaN are 2.3 eV for holes and 0.1 for electrons, against a measured 1.2 and 2.8 (Supardan and colleagues, 2019)."], "why_null": "On GaN, this method put the conduction edge about 3 eV too low for MgO, and 1.5 eV too high for an oxide of Al and Ti, so it gives no barrier for electrons for insulators like those.", "against_photoemission": "This very pair wasn't compared. In the check's Al₀.₆₄Ti₀.₃₆O₁.₆₈ on GaN, the insulator's conduction edge over the channel's valence edge is 1.55 eV above one group's measured value, and the barrier for holes is 0.66 eV above one group's measured value. Nitrogen moves the valence edge, and this design may miss by another amount.", "quench_ps": 13.8, "partly_crystallised": false, "strongest_bragg_peak_of_the_cations": 0.214, "barriers_ev": {"electrons": null, "holes": -0.098}, "r2scan_gap_at_one_k_point_ev": 1.714, "largest_force_left_ev_angstrom": 0.149, "structure_from_learned_potential": {"lattice_angstrom": [[9.567, 5.524, 0.0], [-9.567, 5.524, 0.0], [0.0, 0.0, 45.985]], "sites_fractional": [["Ga", 0.0004, 0.4974, 0.6142], ["Ga", 0.1697, 0.8438, 0.6116], ["Ga", 0.0029, 0.005, 0.6099], ["Ga", 0.1675, 0.3343, 0.6083], ["Ga", 0.3361, 0.6705, 0.6033], ["Ga", 0.3408, 0.1732, 0.6113], ["Ga", 0.5064, 0.503, 0.6095], ["Ga", 0.6709, 0.834, 0.6088], ["Ga", 0.498, 0.0013, 0.6115], ["Ga", 0.6684, 0.3344, 0.6082], ["Ga", 0.8381, 0.6731, 0.6102], ["Ga", 0.8346, 0.167, 0.6084], ["N", 0.1664, 0.6704, 0.5988], ["N", 0.335, 0.0044, 0.596], ["N", 0.1724, 0.1694, 0.5963], ["N", 0.3374, 0.5037, 0.5955], ["N", 0.504, 0.8365, 0.5956], ["N", 0.5034, 0.3367, 0.5952], ["N", 0.6706, 0.6689, 0.5953], ["N", 0.8348, 0.0009, 0.5955], ["N", 0.6653, 0.1645, 0.5957], ["N", 0.8388, 0.5049, 0.5973], ["N", 0.0033, 0.8376, 0.5959], ["N", 0.0019, 0.3361, 0.5956], ["Ga", 0.1641, 0.6669, 0.5539], ["Ga", 0.3335, 0.0008, 0.554], ["Ga", 0.1677, 0.1662, 0.5538], ["Ga", 0.3342, 0.4992, 0.5526], ["Ga", 0.5022, 0.8357, 0.5528], ["Ga", 0.4999, 0.333, 0.5532], ["Ga", 0.6675, 0.6667, 0.5533], ["Ga", 0.834, 0.0003, 0.5532], ["Ga", 0.666, 0.1659, 0.5535], ["Ga", 0.8345, 0.5011, 0.5543], ["Ga", 0.0003, 0.8339, 0.5538], ["Ga", 0.0001, 0.3341, 0.5535], ["N", 0.0, 0.5, 0.5397], ["N", 0.1667, 0.8333, 0.5397], ["N", 0.0, 0.0, 0.5397], ["N", 0.1667, 0.3333, 0.5397], ["N", 0.3333, 0.6667, 0.5397], ["N", 0.3333, 0.1667, 0.5397], ["N", 0.5, 0.5, 0.5397], ["N", 0.6667, 0.8333, 0.5397], ["N", 0.5, 0.0, 0.5397], ["N", 0.6667, 0.3333, 0.5397], ["N", 0.8333, 0.6667, 0.5397], ["N", 0.8333, 0.1667, 0.5397], ["Ga", 0.0, 0.5, 0.4972], ["Ga", 0.1667, 0.8333, 0.4972], ["Ga", 0.0, 0.0, 0.4972], ["Ga", 0.1667, 0.3333, 0.4972], ["Ga", 0.3333, 0.6667, 0.4972], ["Ga", 0.3333, 0.1667, 0.4972], ["Ga", 0.5, 0.5, 0.4972], ["Ga", 0.6667, 0.8333, 0.4972], ["Ga", 0.5, 0.0, 0.4972], ["Ga", 0.6667, 0.3333, 0.4972], ["Ga", 0.8333, 0.6667, 0.4972], ["Ga", 0.8333, 0.1667, 0.4972], ["N", 0.1667, 0.6667, 0.4833], ["N", 0.3333, 1.0, 0.4833], ["N", 0.1667, 0.1667, 0.4833], ["N", 0.3333, 0.5, 0.4833], ["N", 0.5, 0.8333, 0.4833], ["N", 0.5, 0.3333, 0.4833], ["N", 0.6667, 0.6667, 0.4833], ["N", 0.8333, 1.0, 0.4833], ["N", 0.6667, 0.1667, 0.4833], ["N", 0.8333, 0.5, 0.4833], ["N", 0.0, 0.8333, 0.4833], ["N", 1.0, 0.3333, 0.4833], ["Ga", 0.1667, 0.6667, 0.4407], ["Ga", 0.3333, 1.0, 0.4407], ["Ga", 0.1667, 0.1667, 0.4407], ["Ga", 0.3333, 0.5, 0.4407], ["Ga", 0.5, 0.8333, 0.4407], ["Ga", 0.5, 0.3333, 0.4407], ["Ga", 0.6667, 0.6667, 0.4407], ["Ga", 0.8333, 1.0, 0.4407], ["Ga", 0.6667, 0.1667, 0.4407], ["Ga", 0.8333, 0.5, 0.4407], ["Ga", 0.0, 0.8333, 0.4407], ["Ga", 1.0, 0.3333, 0.4407], ["N", 0.0, 0.5, 0.4268], ["N", 0.1667, 0.8333, 0.4268], ["N", 0.0, 0.0, 0.4268], ["N", 0.1667, 0.3333, 0.4268], ["N", 0.3333, 0.6667, 0.4268], ["N", 0.3333, 0.1667, 0.4268], ["N", 0.5, 0.5, 0.4268], ["N", 0.6667, 0.8333, 0.4268], ["N", 0.5, 0.0, 0.4268], ["N", 0.6667, 0.3333, 0.4268], ["N", 0.8333, 0.6667, 0.4268], ["N", 0.8333, 0.1667, 0.4268], ["Ga", 0.0, 0.5, 0.3842], ["Ga", 0.1667, 0.8333, 0.3842], ["Ga", 0.0, 0.0, 0.3842], ["Ga", 0.1667, 0.3333, 0.3842], ["Ga", 0.3333, 0.6667, 0.3842], ["Ga", 0.3333, 0.1667, 0.3842], ["Ga", 0.5, 0.5, 0.3842], ["Ga", 0.6667, 0.8333, 0.3842], ["Ga", 0.5, 0.0, 0.3842], ["Ga", 0.6667, 0.3333, 0.3842], ["Ga", 0.8333, 0.6667, 0.3842], ["Ga", 0.8333, 0.1667, 0.3842], ["N", 0.1667, 0.6667, 0.3703], ["N", 0.3333, 1.0, 0.3703], ["N", 0.1667, 0.1667, 0.3703], ["N", 0.3333, 0.5, 0.3703], ["N", 0.5, 0.8333, 0.3703], ["N", 0.5, 0.3333, 0.3703], ["N", 0.6667, 0.6667, 0.3703], ["N", 0.8333, 1.0, 0.3703], ["N", 0.6667, 0.1667, 0.3703], ["N", 0.8333, 0.5, 0.3703], ["N", 0.0, 0.8333, 0.3703], ["N", 1.0, 0.3333, 0.3703], ["H", 0.3333, 1.0, 0.3481], ["H", 0.1667, 0.1667, 0.3481], ["H", 0.3333, 0.5, 0.3481], ["H", 0.5, 0.8333, 0.3481], ["H", 0.6667, 0.6667, 0.3481], ["H", 0.6667, 0.1667, 0.3481], ["H", 0.8333, 0.5, 0.3481], ["H", 0.0, 0.8333, 0.3481], ["H", 1.0, 0.3333, 0.3481], ["Ga", 0.0024, 0.5045, 0.9991], ["Ga", 0.1674, 0.8339, 0.0002], ["Ga", 0.0014, 0.0065, 0.9973], ["Ga", 0.166, 0.3342, 0.9986], ["Ga", 0.3349, 0.6642, 0.0023], ["Ga", 0.3429, 0.1698, 0.9999], ["Ga", 0.4998, 0.4983, 0.0001], ["Ga", 0.6688, 0.8363, 0.0039], ["Ga", 0.5016, 0.001, 0.0019], ["Ga", 0.6746, 0.3459, 0.9969], ["Ga", 0.8331, 0.6732, 0.0024], ["Ga", 0.8352, 0.1731, 0.9982], ["N", 0.169, 0.6684, 0.0137], ["N", 0.3331, 0.999, 0.0145], ["N", 0.1714, 0.1688, 0.0116], ["N", 0.3314, 0.4966, 0.0147], ["N", 0.5, 0.8337, 0.0155], ["N", 0.5067, 0.3353, 0.0143], ["N", 0.6626, 0.6661, 0.0155], ["N", 0.8366, 0.0075, 0.014], ["N", 0.668, 0.173, 0.0121], ["N", 0.8384, 0.5073, 0.0142], ["N", 0.0041, 0.841, 0.0134], ["N", 0.0021, 0.3375, 0.0135], ["Ga", 0.1663, 0.6665, 0.0565], ["Ga", 0.333, 0.9999, 0.0567], ["Ga", 0.1673, 0.1669, 0.0554], ["Ga", 0.333, 0.4987, 0.0567], ["Ga", 0.4997, 0.8333, 0.0575], ["Ga", 0.5016, 0.3336, 0.0563], ["Ga", 0.6654, 0.6656, 0.0574], ["Ga", 0.835, 0.0023, 0.0564], ["Ga", 0.6677, 0.1687, 0.0556], ["Ga", 0.8336, 0.5001, 0.0563], ["Ga", 0.001, 0.8352, 0.0562], ["Ga", 0.0006, 0.334, 0.056], ["N", 0.0, 0.5, 0.0704], ["N", 0.1667, 0.8333, 0.0704], ["N", 0.0, 0.0, 0.0704], ["N", 0.1667, 0.3333, 0.0704], ["N", 0.3333, 0.6667, 0.0704], ["N", 0.3333, 0.1667, 0.0704], ["N", 0.5, 0.5, 0.0704], ["N", 0.6667, 0.8333, 0.0704], ["N", 0.5, 0.0, 0.0704], ["N", 0.6667, 0.3333, 0.0704], ["N", 0.8333, 0.6667, 0.0704], ["N", 0.8333, 0.1667, 0.0704], ["Ga", 0.0, 0.5, 0.113], ["Ga", 0.1667, 0.8333, 0.113], ["Ga", 0.0, 0.0, 0.113], ["Ga", 0.1667, 0.3333, 0.113], ["Ga", 0.3333, 0.6667, 0.113], ["Ga", 0.3333, 0.1667, 0.113], ["Ga", 0.5, 0.5, 0.113], ["Ga", 0.6667, 0.8333, 0.113], ["Ga", 0.5, 0.0, 0.113], ["Ga", 0.6667, 0.3333, 0.113], ["Ga", 0.8333, 0.6667, 0.113], ["Ga", 0.8333, 0.1667, 0.113], ["N", 0.1667, 0.6667, 0.1269], ["N", 0.3333, 1.0, 0.1269], ["N", 0.1667, 0.1667, 0.1269], ["N", 0.3333, 0.5, 0.1269], ["N", 0.5, 0.8333, 0.1269], ["N", 0.5, 0.3333, 0.1269], ["N", 0.6667, 0.6667, 0.1269], ["N", 0.8333, 1.0, 0.1269], ["N", 0.6667, 0.1667, 0.1269], ["N", 0.8333, 0.5, 0.1269], ["N", 0.0, 0.8333, 0.1269], ["N", 1.0, 0.3333, 0.1269], ["Ga", 0.1667, 0.6667, 0.1694], ["Ga", 0.3333, 1.0, 0.1694], ["Ga", 0.1667, 0.1667, 0.1694], ["Ga", 0.3333, 0.5, 0.1694], ["Ga", 0.5, 0.8333, 0.1694], ["Ga", 0.5, 0.3333, 0.1694], ["Ga", 0.6667, 0.6667, 0.1694], ["Ga", 0.8333, 1.0, 0.1694], ["Ga", 0.6667, 0.1667, 0.1694], ["Ga", 0.8333, 0.5, 0.1694], ["Ga", 0.0, 0.8333, 0.1694], ["Ga", 1.0, 0.3333, 0.1694], ["N", 0.0, 0.5, 0.1834], ["N", 0.1667, 0.8333, 0.1834], ["N", 0.0, 0.0, 0.1834], ["N", 0.1667, 0.3333, 0.1834], ["N", 0.3333, 0.6667, 0.1834], ["N", 0.3333, 0.1667, 0.1834], ["N", 0.5, 0.5, 0.1834], ["N", 0.6667, 0.8333, 0.1834], ["N", 0.5, 0.0, 0.1834], ["N", 0.6667, 0.3333, 0.1834], ["N", 0.8333, 0.6667, 0.1834], ["N", 0.8333, 0.1667, 0.1834], ["Ga", 0.0, 0.5, 0.2259], ["Ga", 0.1667, 0.8333, 0.2259], ["Ga", 0.0, 0.0, 0.2259], ["Ga", 0.1667, 0.3333, 0.2259], ["Ga", 0.3333, 0.6667, 0.2259], ["Ga", 0.3333, 0.1667, 0.2259], ["Ga", 0.5, 0.5, 0.2259], ["Ga", 0.6667, 0.8333, 0.2259], ["Ga", 0.5, 0.0, 0.2259], ["Ga", 0.6667, 0.3333, 0.2259], ["Ga", 0.8333, 0.6667, 0.2259], ["Ga", 0.8333, 0.1667, 0.2259], ["N", 0.1667, 0.6667, 0.2398], ["N", 0.3333, 1.0, 0.2398], ["N", 0.1667, 0.1667, 0.2398], ["N", 0.3333, 0.5, 0.2398], ["N", 0.5, 0.8333, 0.2398], ["N", 0.5, 0.3333, 0.2398], ["N", 0.6667, 0.6667, 0.2398], ["N", 0.8333, 1.0, 0.2398], ["N", 0.6667, 0.1667, 0.2398], ["N", 0.8333, 0.5, 0.2398], ["N", 0.0, 0.8333, 0.2398], ["N", 1.0, 0.3333, 0.2398], ["H", 0.3333, 1.0, 0.262], ["H", 0.1667, 0.1667, 0.262], ["H", 0.3333, 0.5, 0.262], ["H", 0.5, 0.8333, 0.262], ["H", 0.6667, 0.6667, 0.262], ["H", 0.6667, 0.1667, 0.262], ["H", 0.8333, 0.5, 0.262], ["H", 0.0, 0.8333, 0.262], ["H", 1.0, 0.3333, 0.262], ["O", 0.0497, 0.5622, 0.8545], ["O", 0.2109, 0.0186, 0.7055], ["O", 0.8551, 0.2211, 0.959], ["O", 0.8156, 0.7154, 0.9642], ["Al", 0.6205, 0.125, 0.788], ["Al", 0.3294, 0.4904, 0.9448], ["Al", 0.5028, 0.8169, 0.9496], ["Al", 0.5559, 0.4959, 0.7265], ["O", 0.2204, 0.6875, 0.9107], ["N", 0.3796, 0.1917, 0.6527], ["N", 0.9887, 0.4636, 0.6547], ["Al", 0.4799, 0.5028, 0.8222], ["Ti", 0.5431, 0.2954, 0.678], ["O", 0.8404, 0.7115, 0.6502], ["O", 0.2471, 0.2041, 0.8564], ["Ti", 0.4729, 0.3185, 0.7749], ["Al", 0.9969, 0.8591, 0.6697], ["Al", 0.8152, 0.8435, 0.8387], ["O", 0.7052, 0.2642, 0.9046], ["N", 0.6387, 0.4804, 0.9048], ["O", 0.1853, 0.8343, 0.959], ["N", 0.8463, 0.7151, 0.8589], ["N", 0.3793, 0.783, 0.8499], ["N", 0.3517, 0.9745, 0.9064], ["O", 0.1092, 0.2338, 0.8961], ["Al", 0.1142, 0.4161, 0.677], ["O", 0.989, 0.0043, 0.6497], ["N", 0.9493, 0.6675, 0.9151], ["N", 0.3279, 0.1529, 0.7584], ["O", 0.158, 0.8836, 0.6511], ["Al", 0.7146, 0.4041, 0.8127], ["O", 0.7868, 0.3131, 0.7949], ["O", 0.8577, 0.0342, 0.7563], ["N", 0.365, 0.2594, 0.909], ["O", 0.6421, 0.0175, 0.8727], ["O", 0.3671, 0.3296, 0.8076], ["Ti", 0.3415, 0.0203, 0.6709], ["N", 0.7285, 0.0302, 0.6958], ["N", 0.5233, 0.506, 0.6505], ["Ti", 0.3103, 0.104, 0.889], ["N", 0.4562, 0.9582, 0.6512], ["O", 0.1467, 0.5544, 0.7983], ["Al", 0.9735, 0.559, 0.6897], ["O", 0.9279, 0.0329, 0.8444], ["N", 0.8042, 0.3854, 0.7006], ["O", 0.9544, 0.4887, 0.756], ["O", 0.1205, 0.5524, 0.7019], ["Al", 0.8749, 0.1521, 0.8257], ["O", 0.6648, 0.8512, 0.9631], ["O", 0.8308, 0.0661, 0.909], ["N", 0.7698, 0.7888, 0.9093], ["O", 0.9986, 0.5247, 0.9588], ["O", 0.8296, 0.1631, 0.6485], ["Al", 0.6714, 0.6692, 0.6663], ["O", 0.5216, 0.8254, 0.912], ["Ti", 0.2553, 0.2036, 0.7277], ["O", 0.0874, 0.9708, 0.8864], ["Al", 0.6341, 0.3406, 0.8811], ["O", 0.6909, 0.1667, 0.7491], ["N", 0.7603, 0.8044, 0.802], ["N", 0.6865, 0.0242, 0.8109], ["O", 0.2579, 0.0146, 0.8153], ["O", 0.3466, 0.5078, 0.9083], ["Al", 0.4203, 0.8355, 0.7514], ["O", 0.6319, 0.4002, 0.7466], ["Ti", 0.301, 0.4945, 0.7695], ["O", 0.3005, 0.5056, 0.6889], ["Al", 0.8515, 0.7472, 0.7187], ["Al", 0.8418, 0.3558, 0.9389], ["Al", 0.6925, 0.9006, 0.8947], ["O", 0.1882, 0.3477, 0.6478], ["Al", 0.9942, 0.6587, 0.7708], ["O", 0.4741, 0.9521, 0.962], ["O", 0.9117, 0.9116, 0.6986], ["O", 0.0223, 0.2418, 0.6928], ["Al", 0.7818, 0.1746, 0.8883], ["Ti", 0.3644, 0.8191, 0.8913], ["N", 0.6776, 0.6355, 0.7046], ["Al", 0.78, 0.6637, 0.7908], ["Ti", 0.7785, 0.581, 0.9341], ["N", 0.4672, 0.4598, 0.9602], ["O", 0.9979, 0.271, 0.8021], ["O", 0.967, 0.0144, 0.9578], ["O", 0.1429, 0.8307, 0.7614], ["Ti", 0.3749, 0.184, 0.8288], ["O", 0.434, 0.967, 0.776], ["O", 0.205, 0.4489, 0.8587], ["N", 0.0003, 0.7325, 0.7008], ["Al", 0.1632, 0.851, 0.7215], ["Al", 0.9105, 0.5959, 0.8457], ["O", 0.4728, 0.4945, 0.7597], ["O", 0.893, 0.255, 0.8575], ["Al", 0.7326, 0.0383, 0.7348], ["Al", 0.9387, 0.8014, 0.8933], ["Al", 0.0374, 0.4135, 0.8735], ["O", 0.3632, 0.6551, 0.9619], ["N", 0.5362, 0.2315, 0.8019], ["Al", 0.0698, 0.1048, 0.8693], ["O", 0.4951, 0.5039, 0.8599], ["Al", 0.5733, 0.9055, 0.842], ["Al", 0.3054, 0.3766, 0.8831], ["O", 0.7478, 0.4242, 0.8508], ["O", 0.6572, 0.8072, 0.859], ["Ti", 0.2482, 0.6008, 0.8337], ["N", 0.7055, 0.3964, 0.9557], ["Ti", 0.5759, 0.9053, 0.6724], ["N", 0.4182, 0.3406, 0.7046], ["N", 0.331, 0.6406, 0.7489], ["Al", 0.2858, 0.9878, 0.7788], ["O", 0.2131, 0.3254, 0.7459], ["O", 0.8597, 0.6934, 0.7552], ["O", 0.4691, 0.7645, 0.6938], ["O", 0.4995, 0.1396, 0.695], ["Al", 0.8177, 0.3052, 0.6652], ["Al", 0.9754, 0.4071, 0.7907], ["Ti", 0.7735, 0.3573, 0.7396], ["O", 0.6278, 0.5075, 0.8043], ["Al", 0.0938, 0.6761, 0.9359], ["Al", 0.7323, 0.9251, 0.7817], ["O", 0.4792, 0.1991, 0.8626], ["Al", 0.8157, 0.8603, 0.9466], ["O", 0.3844, 0.5796, 0.8096], ["O", 0.3901, 0.1511, 0.9613], ["Ti", 0.3567, 0.3989, 0.6697], ["Al", 0.346, 0.9853, 0.9459], ["Ti", 0.0021, 0.2274, 0.9297], ["N", 0.9693, 0.356, 0.9111], ["Ti", 0.5026, 0.3413, 0.9391], ["Al", 0.3018, 0.6518, 0.7095], ["O", 0.6564, 0.8146, 0.6496], ["O", 0.3132, 0.8332, 0.7194], ["O", 0.6785, 0.318, 0.6482], ["O", 0.1625, 0.3472, 0.9575], ["N", 0.8968, 0.5966, 0.8053], ["Al", 0.6576, 0.6277, 0.8804], ["O", 0.5978, 0.8868, 0.7534], ["Ti", 0.9016, 0.0702, 0.68]]}, "structure_after_r2scan": {"lattice_angstrom": [[9.567, 5.524, 0.0], [-9.567, 5.524, 0.0], [0.0, 0.0, 45.985]], "sites_fractional": [["Ga", 0.9981, 0.4915, 0.6147], ["Ga", 0.1669, 0.8385, 0.6114], ["Ga", 0.0011, 0.0004, 0.6106], ["Ga", 0.1658, 0.3304, 0.6086], ["Ga", 0.335, 0.6681, 0.6041], ["Ga", 0.339, 0.1681, 0.6113], ["Ga", 0.5043, 0.4983, 0.6101], ["Ga", 0.6695, 0.8295, 0.6093], ["Ga", 0.4963, 0.9961, 0.6118], ["Ga", 0.6675, 0.3308, 0.6085], ["Ga", 0.8366, 0.6689, 0.6104], ["Ga", 0.8323, 0.1617, 0.609], ["N", 0.1642, 0.6658, 0.5987], ["N", 0.3333, 0.9998, 0.5961], ["N", 0.1703, 0.1654, 0.5965], ["N", 0.3359, 0.5004, 0.5959], ["N", 0.5038, 0.8329, 0.5957], ["N", 0.5023, 0.3327, 0.5954], ["N", 0.6687, 0.6645, 0.5955], ["N", 0.8334, 0.9965, 0.5958], ["N", 0.664, 0.161, 0.5959], ["N", 0.8375, 0.5011, 0.5974], ["N", 0.0012, 0.834, 0.5959], ["N", 0.9999, 0.331, 0.5959], ["Ga", 0.1638, 0.6664, 0.5542], ["Ga", 0.3334, 0.0004, 0.5541], ["Ga", 0.1674, 0.1657, 0.554], ["Ga", 0.334, 0.4989, 0.5531], ["Ga", 0.5022, 0.8354, 0.5531], ["Ga", 0.4999, 0.3327, 0.5535], ["Ga", 0.6672, 0.6663, 0.5536], ["Ga", 0.8338, 0.9998, 0.5536], ["Ga", 0.6659, 0.1654, 0.5538], ["Ga", 0.8344, 0.5007, 0.5546], ["Ga", 1.0, 0.8336, 0.5539], ["Ga", 0.9997, 0.3336, 0.5539], ["N", 0.0, 0.5, 0.5397], ["N", 0.1667, 0.8333, 0.5397], ["N", 0.0, 0.0, 0.5397], ["N", 0.1667, 0.3333, 0.5397], ["N", 0.3333, 0.6667, 0.5397], ["N", 0.3333, 0.1667, 0.5397], ["N", 0.5, 0.5, 0.5397], ["N", 0.6667, 0.8333, 0.5397], ["N", 0.5, 0.0, 0.5397], ["N", 0.6667, 0.3333, 0.5397], ["N", 0.8333, 0.6667, 0.5397], ["N", 0.8333, 0.1667, 0.5397], ["Ga", 0.0, 0.5, 0.4972], ["Ga", 0.1667, 0.8333, 0.4972], ["Ga", 0.0, 0.0, 0.4972], ["Ga", 0.1667, 0.3333, 0.4972], ["Ga", 0.3333, 0.6667, 0.4972], ["Ga", 0.3333, 0.1667, 0.4972], ["Ga", 0.5, 0.5, 0.4972], ["Ga", 0.6667, 0.8333, 0.4972], ["Ga", 0.5, 0.0, 0.4972], ["Ga", 0.6667, 0.3333, 0.4972], ["Ga", 0.8333, 0.6667, 0.4972], ["Ga", 0.8333, 0.1667, 0.4972], ["N", 0.1667, 0.6667, 0.4833], ["N", 0.3333, 1.0, 0.4833], ["N", 0.1667, 0.1667, 0.4833], ["N", 0.3333, 0.5, 0.4833], ["N", 0.5, 0.8333, 0.4833], ["N", 0.5, 0.3333, 0.4833], ["N", 0.6667, 0.6667, 0.4833], ["N", 0.8333, 1.0, 0.4833], ["N", 0.6667, 0.1667, 0.4833], ["N", 0.8333, 0.5, 0.4833], ["N", 0.0, 0.8333, 0.4833], ["N", 1.0, 0.3333, 0.4833], ["Ga", 0.1667, 0.6667, 0.4407], ["Ga", 0.3333, 1.0, 0.4407], ["Ga", 0.1667, 0.1667, 0.4407], ["Ga", 0.3333, 0.5, 0.4407], ["Ga", 0.5, 0.8333, 0.4407], ["Ga", 0.5, 0.3333, 0.4407], ["Ga", 0.6667, 0.6667, 0.4407], ["Ga", 0.8333, 1.0, 0.4407], ["Ga", 0.6667, 0.1667, 0.4407], ["Ga", 0.8333, 0.5, 0.4407], ["Ga", 0.0, 0.8333, 0.4407], ["Ga", 1.0, 0.3333, 0.4407], ["N", 0.0, 0.5, 0.4268], ["N", 0.1667, 0.8333, 0.4268], ["N", 0.0, 0.0, 0.4268], ["N", 0.1667, 0.3333, 0.4268], ["N", 0.3333, 0.6667, 0.4268], ["N", 0.3333, 0.1667, 0.4268], ["N", 0.5, 0.5, 0.4268], ["N", 0.6667, 0.8333, 0.4268], ["N", 0.5, 0.0, 0.4268], ["N", 0.6667, 0.3333, 0.4268], ["N", 0.8333, 0.6667, 0.4268], ["N", 0.8333, 0.1667, 0.4268], ["Ga", 0.0, 0.5, 0.3842], ["Ga", 0.1667, 0.8333, 0.3842], ["Ga", 0.0, 0.0, 0.3842], ["Ga", 0.1667, 0.3333, 0.3842], ["Ga", 0.3333, 0.6667, 0.3842], ["Ga", 0.3333, 0.1667, 0.3842], ["Ga", 0.5, 0.5, 0.3842], ["Ga", 0.6667, 0.8333, 0.3842], ["Ga", 0.5, 0.0, 0.3842], ["Ga", 0.6667, 0.3333, 0.3842], ["Ga", 0.8333, 0.6667, 0.3842], ["Ga", 0.8333, 0.1667, 0.3842], ["N", 0.1667, 0.6667, 0.3703], ["N", 0.3333, 1.0, 0.3703], ["N", 0.1667, 0.1667, 0.3703], ["N", 0.3333, 0.5, 0.3703], ["N", 0.5, 0.8333, 0.3703], ["N", 0.5, 0.3333, 0.3703], ["N", 0.6667, 0.6667, 0.3703], ["N", 0.8333, 1.0, 0.3703], ["N", 0.6667, 0.1667, 0.3703], ["N", 0.8333, 0.5, 0.3703], ["N", 0.0, 0.8333, 0.3703], ["N", 1.0, 0.3333, 0.3703], ["H", 0.3333, 1.0, 0.3481], ["H", 0.1667, 0.1667, 0.3481], ["H", 0.3333, 0.5, 0.3481], ["H", 0.5, 0.8333, 0.3481], ["H", 0.6667, 0.6667, 0.3481], ["H", 0.6667, 0.1667, 0.3481], ["H", 0.8333, 0.5, 0.3481], ["H", 0.0, 0.8333, 0.3481], ["H", 1.0, 0.3333, 0.3481], ["Ga", 0.9995, 0.5036, 0.9991], ["Ga", 0.1649, 0.833, 0.0002], ["Ga", 0.9982, 0.0049, 0.9973], ["Ga", 0.1627, 0.3328, 0.9985], ["Ga", 0.332, 0.6625, 0.0024], ["Ga", 0.3403, 0.1683, 0.9999], ["Ga", 0.4962, 0.4967, 1.0], ["Ga", 0.666, 0.8353, 0.004], ["Ga", 0.4986, 0.9998, 0.0017], ["Ga", 0.6711, 0.3448, 0.9968], ["Ga", 0.8304, 0.6718, 0.0025], ["Ga", 0.8325, 0.1719, 0.9983], ["N", 0.1667, 0.6675, 0.0137], ["N", 0.3309, 0.9979, 0.0146], ["N", 0.1689, 0.1677, 0.0116], ["N", 0.3284, 0.4951, 0.0148], ["N", 0.4973, 0.8327, 0.0155], ["N", 0.5037, 0.3341, 0.0143], ["N", 0.6601, 0.6651, 0.0155], ["N", 0.8341, 0.0066, 0.0141], ["N", 0.6653, 0.1716, 0.0122], ["N", 0.8356, 0.5062, 0.0142], ["N", 0.0016, 0.8398, 0.0134], ["N", 0.9994, 0.3365, 0.0135], ["Ga", 0.166, 0.6664, 0.0564], ["Ga", 0.3328, 0.9998, 0.0566], ["Ga", 0.167, 0.1669, 0.0552], ["Ga", 0.3326, 0.4984, 0.0566], ["Ga", 0.4994, 0.8333, 0.0574], ["Ga", 0.5013, 0.3335, 0.0562], ["Ga", 0.665, 0.6654, 0.0572], ["Ga", 0.8347, 0.0023, 0.0563], ["Ga", 0.6672, 0.1685, 0.0555], ["Ga", 0.8333, 0.5, 0.0563], ["Ga", 0.0007, 0.8351, 0.0561], ["Ga", 0.0003, 0.334, 0.0558], ["N", 0.0, 0.5, 0.0704], ["N", 0.1667, 0.8333, 0.0704], ["N", 0.0, 0.0, 0.0704], ["N", 0.1667, 0.3333, 0.0704], ["N", 0.3333, 0.6667, 0.0704], ["N", 0.3333, 0.1667, 0.0704], ["N", 0.5, 0.5, 0.0704], ["N", 0.6667, 0.8333, 0.0704], ["N", 0.5, 0.0, 0.0704], ["N", 0.6667, 0.3333, 0.0704], ["N", 0.8333, 0.6667, 0.0704], ["N", 0.8333, 0.1667, 0.0704], ["Ga", 0.0, 0.5, 0.113], ["Ga", 0.1667, 0.8333, 0.113], ["Ga", 0.0, 0.0, 0.113], ["Ga", 0.1667, 0.3333, 0.113], ["Ga", 0.3333, 0.6667, 0.113], ["Ga", 0.3333, 0.1667, 0.113], ["Ga", 0.5, 0.5, 0.113], ["Ga", 0.6667, 0.8333, 0.113], ["Ga", 0.5, 0.0, 0.113], ["Ga", 0.6667, 0.3333, 0.113], ["Ga", 0.8333, 0.6667, 0.113], ["Ga", 0.8333, 0.1667, 0.113], ["N", 0.1667, 0.6667, 0.1269], ["N", 0.3333, 1.0, 0.1269], ["N", 0.1667, 0.1667, 0.1269], ["N", 0.3333, 0.5, 0.1269], ["N", 0.5, 0.8333, 0.1269], ["N", 0.5, 0.3333, 0.1269], ["N", 0.6667, 0.6667, 0.1269], ["N", 0.8333, 1.0, 0.1269], ["N", 0.6667, 0.1667, 0.1269], ["N", 0.8333, 0.5, 0.1269], ["N", 0.0, 0.8333, 0.1269], ["N", 1.0, 0.3333, 0.1269], ["Ga", 0.1667, 0.6667, 0.1694], ["Ga", 0.3333, 1.0, 0.1694], ["Ga", 0.1667, 0.1667, 0.1694], ["Ga", 0.3333, 0.5, 0.1694], ["Ga", 0.5, 0.8333, 0.1694], ["Ga", 0.5, 0.3333, 0.1694], ["Ga", 0.6667, 0.6667, 0.1694], ["Ga", 0.8333, 1.0, 0.1694], ["Ga", 0.6667, 0.1667, 0.1694], ["Ga", 0.8333, 0.5, 0.1694], ["Ga", 0.0, 0.8333, 0.1694], ["Ga", 1.0, 0.3333, 0.1694], ["N", 0.0, 0.5, 0.1834], ["N", 0.1667, 0.8333, 0.1834], ["N", 0.0, 0.0, 0.1834], ["N", 0.1667, 0.3333, 0.1834], ["N", 0.3333, 0.6667, 0.1834], ["N", 0.3333, 0.1667, 0.1834], ["N", 0.5, 0.5, 0.1834], ["N", 0.6667, 0.8333, 0.1834], ["N", 0.5, 0.0, 0.1834], ["N", 0.6667, 0.3333, 0.1834], ["N", 0.8333, 0.6667, 0.1834], ["N", 0.8333, 0.1667, 0.1834], ["Ga", 0.0, 0.5, 0.2259], ["Ga", 0.1667, 0.8333, 0.2259], ["Ga", 0.0, 0.0, 0.2259], ["Ga", 0.1667, 0.3333, 0.2259], ["Ga", 0.3333, 0.6667, 0.2259], ["Ga", 0.3333, 0.1667, 0.2259], ["Ga", 0.5, 0.5, 0.2259], ["Ga", 0.6667, 0.8333, 0.2259], ["Ga", 0.5, 0.0, 0.2259], ["Ga", 0.6667, 0.3333, 0.2259], ["Ga", 0.8333, 0.6667, 0.2259], ["Ga", 0.8333, 0.1667, 0.2259], ["N", 0.1667, 0.6667, 0.2398], ["N", 0.3333, 1.0, 0.2398], ["N", 0.1667, 0.1667, 0.2398], ["N", 0.3333, 0.5, 0.2398], ["N", 0.5, 0.8333, 0.2398], ["N", 0.5, 0.3333, 0.2398], ["N", 0.6667, 0.6667, 0.2398], ["N", 0.8333, 1.0, 0.2398], ["N", 0.6667, 0.1667, 0.2398], ["N", 0.8333, 0.5, 0.2398], ["N", 0.0, 0.8333, 0.2398], ["N", 1.0, 0.3333, 0.2398], ["H", 0.3333, 1.0, 0.262], ["H", 0.1667, 0.1667, 0.262], ["H", 0.3333, 0.5, 0.262], ["H", 0.5, 0.8333, 0.262], ["H", 0.6667, 0.6667, 0.262], ["H", 0.6667, 0.1667, 0.262], ["H", 0.8333, 0.5, 0.262], ["H", 0.0, 0.8333, 0.262], ["H", 1.0, 0.3333, 0.262], ["O", 0.0363, 0.5542, 0.8559], ["O", 0.2092, 0.0011, 0.7051], ["O", 0.8485, 0.2186, 0.9591], ["O", 0.8098, 0.7129, 0.9645], ["Al", 0.6136, 0.1144, 0.7888], ["Al", 0.3222, 0.4869, 0.9444], ["Al", 0.4959, 0.8133, 0.9497], ["Al", 0.5564, 0.4833, 0.7261], ["O", 0.2146, 0.6861, 0.9115], ["N", 0.3727, 0.1809, 0.6527], ["N", 0.9855, 0.4534, 0.6551], ["Al", 0.4659, 0.4929, 0.8213], ["Ti", 0.5371, 0.2826, 0.6775], ["O", 0.8374, 0.7027, 0.6503], ["O", 0.2381, 0.2015, 0.8566], ["Ti", 0.4697, 0.3055, 0.775], ["Al", 0.9939, 0.8477, 0.6704], ["Al", 0.8052, 0.8356, 0.8386], ["O", 0.6955, 0.2587, 0.905], ["N", 0.6278, 0.4755, 0.905], ["O", 0.1798, 0.8337, 0.9591], ["N", 0.835, 0.7082, 0.8594], ["N", 0.3681, 0.7726, 0.8492], ["N", 0.3455, 0.971, 0.9061], ["O", 0.0967, 0.229, 0.8956], ["Al", 0.1092, 0.4026, 0.6776], ["O", 0.9855, 0.9942, 0.6502], ["N", 0.9403, 0.6641, 0.9155], ["N", 0.329, 0.1379, 0.758], ["O", 0.1535, 0.8738, 0.6509], ["Al", 0.7054, 0.3955, 0.8133], ["O", 0.7787, 0.3008, 0.7968], ["O", 0.8491, 0.0271, 0.7581], ["N", 0.3538, 0.2506, 0.9099], ["O", 0.6251, 0.0064, 0.8731], ["O", 0.3566, 0.3174, 0.8064], ["Ti", 0.3355, 0.008, 0.6704], ["N", 0.72, 0.0127, 0.6966], ["N", 0.5193, 0.4964, 0.6512], ["Ti", 0.2995, 0.0987, 0.8892], ["N", 0.4484, 0.9431, 0.651], ["O", 0.121, 0.5787, 0.7997], ["Al", 0.9698, 0.5466, 0.6904], ["O", 0.9199, 0.027, 0.8437], ["N", 0.8025, 0.3719, 0.7011], ["O", 0.9459, 0.477, 0.7572], ["O", 0.1148, 0.5372, 0.7027], ["Al", 0.8702, 0.1506, 0.8252], ["O", 0.6583, 0.8486, 0.9635], ["O", 0.818, 0.0607, 0.9092], ["N", 0.7603, 0.7827, 0.9099], ["O", 0.9928, 0.5238, 0.9591], ["O", 0.8205, 0.1504, 0.649], ["Al", 0.6692, 0.6592, 0.667], ["O", 0.5111, 0.8177, 0.9122], ["Ti", 0.2554, 0.1836, 0.7272], ["O", 0.0764, 0.9663, 0.8865], ["Al", 0.623, 0.3342, 0.8815], ["O", 0.6813, 0.1538, 0.75], ["N", 0.7437, 0.7877, 0.8025], ["N", 0.6814, 0.0159, 0.8116], ["O", 0.2498, 0.0053, 0.8159], ["O", 0.3389, 0.5009, 0.908], ["Al", 0.4104, 0.8164, 0.7536], ["O", 0.6298, 0.3889, 0.747], ["Ti", 0.2979, 0.4695, 0.768], ["O", 0.2931, 0.4858, 0.6912], ["Al", 0.8513, 0.7354, 0.7197], ["Al", 0.8324, 0.3517, 0.939], ["Al", 0.6818, 0.8932, 0.8951], ["O", 0.1852, 0.3407, 0.6481], ["Al", 0.9975, 0.6482, 0.7745], ["O", 0.4677, 0.9488, 0.962], ["O", 0.9112, 0.9013, 0.6995], ["O", 0.0137, 0.2278, 0.6928], ["Al", 0.7649, 0.1638, 0.888], ["Ti", 0.3565, 0.8142, 0.8913], ["N", 0.6781, 0.6252, 0.7049], ["Al", 0.7698, 0.6512, 0.7905], ["Ti", 0.7694, 0.5786, 0.9339], ["N", 0.4607, 0.4576, 0.9602], ["O", 0.0035, 0.282, 0.8042], ["O", 0.9601, 0.0108, 0.9581], ["O", 0.139, 0.8207, 0.7624], ["Ti", 0.3649, 0.1761, 0.8288], ["O", 0.4266, 0.9506, 0.7779], ["O", 0.1926, 0.4437, 0.8587], ["N", 0.998, 0.7205, 0.701], ["Al", 0.1594, 0.8347, 0.7223], ["Al", 0.8971, 0.5876, 0.8466], ["O", 0.4693, 0.4816, 0.7585], ["O", 0.8805, 0.246, 0.858], ["Al", 0.723, 0.0246, 0.7358], ["Al", 0.928, 0.7968, 0.8933], ["Al", 0.0257, 0.4048, 0.8737], ["O", 0.3577, 0.6514, 0.9621], ["N", 0.5289, 0.2206, 0.8029], ["Al", 0.0601, 0.0999, 0.869], ["O", 0.482, 0.496, 0.8591], ["Al", 0.5645, 0.8964, 0.8421], ["Al", 0.2944, 0.3748, 0.8816], ["O", 0.7353, 0.4167, 0.8515], ["O", 0.6486, 0.8002, 0.8597], ["Ti", 0.2311, 0.5966, 0.833], ["N", 0.6985, 0.3945, 0.9557], ["Ti", 0.5669, 0.889, 0.6729], ["N", 0.4187, 0.3288, 0.7044], ["N", 0.3215, 0.621, 0.7505], ["Al", 0.2807, 0.9749, 0.7797], ["O", 0.2065, 0.2998, 0.7446], ["O", 0.8604, 0.6853, 0.7563], ["O", 0.4568, 0.7447, 0.6931], ["O", 0.4942, 0.1263, 0.6943], ["Al", 0.8137, 0.295, 0.6654], ["Al", 0.9654, 0.4078, 0.7928], ["Ti", 0.7702, 0.3448, 0.74], ["O", 0.6137, 0.4944, 0.8039], ["Al", 0.0863, 0.6745, 0.9362], ["Al", 0.7228, 0.9131, 0.7825], ["O", 0.4685, 0.1949, 0.8631], ["Al", 0.8087, 0.8574, 0.9468], ["O", 0.3549, 0.554, 0.8084], ["O", 0.3873, 0.1493, 0.9615], ["Ti", 0.3528, 0.387, 0.6701], ["Al", 0.3411, 0.9836, 0.9457], ["Ti", 0.9933, 0.225, 0.9294], ["N", 0.9623, 0.3547, 0.9117], ["Ti", 0.4955, 0.3399, 0.9388], ["Al", 0.2946, 0.6344, 0.7111], ["O", 0.6541, 0.806, 0.6501], ["O", 0.3075, 0.8139, 0.7214], ["O", 0.677, 0.3128, 0.6483], ["O", 0.156, 0.3446, 0.9575], ["N", 0.8796, 0.5821, 0.8065], ["Al", 0.6458, 0.6216, 0.88], ["O", 0.5888, 0.8709, 0.7539], ["Ti", 0.8944, 0.0552, 0.6807]]}, "definitions": "The barrier for holes is the channel's valence edge less the insulator's, and that for electrons is the insulator's conduction edge less the channel's. By our own rule, the glass's valence edge passes over one filled level for every 20 anions, which in oxides usually puts it 0.2 to 0.7 eV under the highest, and with nitrogen can put it further. Its conduction edge passes over up to as many empty levels that are spread over fewer than ten atoms.", "run_times": ["r²SCAN and HSE06 on the channel's crystal (4 atoms): 11 s on 16 vCPUs (Intel Xeon).", "melt, quench and vibrations of the glass with PET-MAD, 6 runs (122 atoms): 1,726 to 3,180 s each on 4 vCPUs (AMD EPYC).", "r²SCAN relaxation of the glass in the DFT code, 6 runs (122 atoms): 132 to 579 s each on 16 vCPUs (AMD EPYC, Intel Xeon).", "levels of the glass in the DFT code, once with HSE06 and twice with dielectric-dependent PBE0, 6 runs (122 atoms): 209 to 655 s each on 16 vCPUs (AMD EPYC, Intel Xeon).", "melt and quench of the insulator on the channel with PET-MAD, 10 runs (305 atoms): 1,195 to 13,867 s each on 16 vCPUs (AMD EPYC, Intel Xeon).", "r²SCAN relaxation of the stack in the DFT code, 10 runs (395 atoms): 395 to 746 s each on 16 vCPUs (AMD EPYC, Intel Xeon)."]}